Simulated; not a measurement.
{"formula": "K2(HCO3)F·H2O", "space_group": "P2_1/m", "property": "Seebeck coefficient against doping and temperature", "of": {"carriers": "electrons"}, "method": {"name": "Boltzmann equation at a constant relaxation time, on r²SCAN's bands with spin–orbit coupling", "program": "The DFT code and BoltzTraP2 26.3.1", "known_error": "In our only tests with gaps over 1 eV in r²SCAN, on three oxides and TiCoSb, whose gaps reach 2.2 eV, it fell short of all 14 measured coefficients, typically by a third."}, "notes": ["BoltzTraP2 interpolated the bands from 110 k-points that symmetry leaves distinct, and misses further points near the edges by about 1 meV.", "Each mass is that of one parabolic band with as many electrons and the same conductivity or Seebeck coefficient.", "The values without an axis are for grains of all orientations side by side. In so low a symmetry the axes are the conductivity's principal ones, which are found anew at each doping and temperature.", "While one sign of carrier conducts, the coefficient depends on how the relaxation time changes with energy, and not on its length. The second set of values has scattering in proportion to the density of states, which in doped crystals missed measurements by more, nearly always falling short, and sometimes had the wrong sign.", "The highest power factor is sought among the dopings of 10¹⁷ to 10²¹ per cm³ that give the coefficient the carriers' own sign, and leave the Fermi level within 0.5 eV of the gap.", "Doping only moves the Fermi level in the static crystal's bands, which is crude at 10²¹ per cm³. Phonon drag and polarons are left out, and whether the crystal can be so doped or so heated isn't calculated.", "The remaining notes are on the crystal's structure and ground state.", "The gap in r²SCAN is typically 20 to 30% too narrow, by our tests."], "caution": "Some of these results are doubtful; see the notes after them.", "structure": {"cell": {"a": 5.431, "b": 7.152, "c": 7.443, "beta": 105.36}, "sites": [["K", "4f", 0.2048, 0.0033, 0.2657], ["H", "2e", 0.2881, 0.25, 0.8562], ["H", "2e", 0.291, 0.25, 0.6465], ["H", "2e", 0.6881, 0.25, 0.3901], ["C", "2e", 0.6902, 0.25, 0.1292], ["O", "2e", 0.1764, 0.25, 0.7279], ["O", "2e", 0.4503, 0.25, 0.0876], ["O", "2e", 0.8166, 0.25, 0.3141], ["O", "2e", 0.8313, 0.25, 0.0203], ["F", "2e", 0.5022, 0.25, 0.5103]], "relaxed_in": "r²SCAN", "starting_structure": "a measured one from the Crystallography Open Database"}, "values": {"net_doping_per_cm3": [1e+18, 1e+19, 1e+20, 1e+21], "seebeck_coefficient_microvolt_per_K": {"300 K": [-429, -236, -81, null], "600 K": [-519, -323, -143, null], "900 K": [-572, -375, -188, null]}, "seebeck_coefficient_with_scattering_by_density_of_states_microvolt_per_K": {"300 K": [-380, -192, -55, null], "600 K": [-471, -276, -106, null], "900 K": [-524, -327, -145, null]}, "seebeck_coefficient_by_axis_microvolt_per_K": {"best conducting": {"300 K": [-429, -236, -81, null], "600 K": [-519, -323, -143, null], "900 K": [-573, -376, -188, null]}, "second": {"300 K": [-429, -236, -81, null], "600 K": [-518, -322, -142, null], "900 K": [-572, -374, -187, null]}, "third": {"300 K": [-429, -236, -82, null], "600 K": [-519, -323, -143, null], "900 K": [-572, -375, -187, null]}}, "conductivity_over_relaxation_time_1e18_per_ohm_m_s": {"300 K": [0.046, 0.46, 4.5, null], "600 K": [0.045, 0.45, 4.4, null], "900 K": [0.044, 0.44, 4.4, null]}, "conductivity_over_relaxation_time_by_axis_1e18_per_ohm_m_s": {"best conducting": {"300 K": [0.049, 0.49, 4.8, null], "600 K": [0.048, 0.48, 4.7, null], "900 K": [0.048, 0.47, 4.7, null]}, "second": {"300 K": [0.045, 0.45, 4.3, null], "600 K": [0.044, 0.44, 4.3, null], "900 K": [0.043, 0.43, 4.2, null]}, "third": {"300 K": [0.044, 0.44, 4.3, null], "600 K": [0.043, 0.43, 4.3, null], "900 K": [0.043, 0.42, 4.2, null]}}, "fermi_level_above_the_conduction_band_bottom_eV": {"300 K": [-0.06, 0.0, 0.12, null], "600 K": [-0.18, -0.06, 0.11, null], "900 K": [-0.32, -0.14, 0.08, null]}, "conductivity_mass_in_electron_masses": {"300 K": [0.61, 0.61, 0.63, null], "600 K": [0.62, 0.63, 0.64, null], "900 K": [0.64, 0.64, 0.65, null]}, "seebeck_mass_in_electron_masses": {"300 K": [0.6, 0.61, 0.61, null], "600 K": [0.61, 0.61, 0.61, null], "900 K": [0.61, 0.61, 0.62, null]}, "highest_power_factor_over_relaxation_time_1e10_W_per_m_K2_s": {"300 K": 3.3, "600 K": 9.1, "900 K": 17}, "doping_at_that_power_factor_per_cm3": {"300 K": 4e+19, "600 K": 1e+20, "900 K": 2e+20}, "seebeck_coefficient_at_that_power_factor_microvolt_per_K": {"300 K": -129, "600 K": -130, "900 K": -131}, "gap_of_these_bands_eV": 5.58}, "ground_state": {"method": "r²SCAN", "program": "dft", "energy_above_hull_meV_per_atom": 0, "magnetic_order": "none"}, "notes_on_the_results": {"notes": ["The bands have a gap of 5.58 eV, against a gap of 5.58 eV without spin–orbit coupling.", "Within 0.3 eV of their bottom, the conduction bands have minima at Γ (one valley).", "A null Seebeck coefficient at one doping is where the Fermi level would lie over 0.5 eV beyond the gap, which wasn't calculated."]}, "run_times": {"this_property": ["r²SCAN+SOC single point with band energies, 3 runs (22 atoms, 36 k-points): from 13 s (bands at 50 k-points) to 39 s (bands at 78 k-points) on 16 vCPUs, summing to 68 s.", "BoltzTraP2, band interpolation and Boltzmann transport (22 atoms, 10 bands, 110 irreducible k-points): 5 s on 4 vCPUs (AMD EPYC).", "BoltzTraP2, band interpolation and search for valleys (22 atoms, 10 bands, 110 irreducible k-points): 2 s on 4 vCPUs (AMD EPYC).", "Together these used 19 vCPU-minutes."]}}